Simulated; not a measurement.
{"formula": "Hf2CCl2", "space_group": "P-3m1", "property": "band gap", "method": {"name": "HSE06, without phonons or spin–orbit coupling", "program": "dft", "known_error": "In our tests HSE06 closed several narrow gaps, of up to 0.3 eV, and an optical one of 0.75 eV. A zero can also be false where the real crystal has a lower symmetry."}, "notes": ["The calculation keeps the crystal's symmetry, so it could miss a gap that needs orbitals or charges to order, or atoms to pair."], "values": {"band_gap_eV": 0.0}, "structure": {"cell": {"a": 3.382, "c": 8.935}, "sites": [["Hf", "2d", "1/3", "2/3", 0.1301], ["C", "1a", 0, 0, 0], ["Cl", "2d", "1/3", "2/3", 0.6708]], "relaxed_in": "r²SCAN+rVV10", "starting_structure": "a calculated one from the Alexandria database"}, "ground_state": {"method": "r²SCAN+rVV10", "program": "dft", "energy_above_hull_meV_per_atom": 0, "band_gap_eV": 0.0, "band_gap_with_spin_orbit_eV": 0.0, "magnetic_order": "none"}, "run_times": {"this_property": ["HSE06 single point with band energies (5 atoms, 192 k-points, bands at 6 k-points): 19 s on 16 vCPUs (Intel Xeon)."]}}